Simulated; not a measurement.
{"formula": "La2Pd3Ga4Ge", "space_group": "P-4m2", "property": "Bader charges", "method": {"name": "r²SCAN, with Bader's analysis of the density", "program": "our DFT code", "known_error": "In our tests on over 100 crystals, our DFT code's and VASP's mean charges of an element differed by 0.01 e in the median, and by about 0.3 e at most, in perchlorates, where our DFT code's match a calculation with all the electrons."}, "notes": ["Sites are numbered by element in the order of the structure's list, and are given only where an element's atoms differ by 0.05 e or more.", "A Bader charge is not an oxidation state: in a salt it's usually smaller, and in an alloy it also counts how the atoms share the space.", "Our own script averages the atoms' charges, and gives any maximum of the density on a bond between two like atoms of a non-metal or metalloid to those atoms.", "Electrons between the atoms, as in an electride, count as an atom's unless the density has a maximum there."], "structure": {"cell": {"a": 4.373, "c": 10.339}, "sites": [["La", "2g", 0, 0.5, 0.2525], ["Pd", "1a", 0, 0, 0], ["Pd", "2g", 0, 0.5, 0.6249], ["Ga", "1c", 0.5, 0.5, 0.5], ["Ga", "1d", 0, 0, 0.5], ["Ga", "2g", 0, 0.5, 0.8633], ["Ge", "1b", 0.5, 0.5, 0]], "relaxed_in": "r²SCAN", "starting_structure": "a calculated one from the Alexandria database"}, "values": {"mean_charges_e": {"La": 1.58, "Pd": -1.01, "Ga": 0.1, "Ge": -0.52}, "charges_of_unlike_sites_e": {"Pd1": -0.83, "Pd2": -1.1, "Ga1": 0.15, "Ga2": 0.15, "Ga3": 0.05}, "mean_basin_volumes_Å3": {"La": 22.2, "Pd": 22.1, "Ga": 16.5, "Ge": 21.1}}, "ground_state": {"method": "r²SCAN", "program": "our DFT code", "energy_above_hull_meV_per_atom": 47, "magnetic_order": "none"}, "run_times": {"this_property": ["Our DFT code, r²SCAN single point with Bader charges (10 atoms, 432 k-points): 41 s on 4 vCPUs (AMD EPYC)."]}}